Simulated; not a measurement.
{"formula": "Cs2Cu3SnF12", "space_group": "R-3m", "property": "magnetic ground state among collinear orders", "method": {"name": "r²SCAN+U (U = 3 eV on Cu)", "program": "dft", "known_error": "It can choose the wrong order, or give one to a crystal that really has none, and on three antiferromagnets of divalent Cu in our tests, r²SCAN with a U made the strongest coupling 1.3 to 1.9 times the measured one. Its competing phases and elements may have used one too. Put on one zero, their energies agreed within 0.13 meV per atom in nine of ten, but about one magnetic run in fifty ended in another state."}, "notes": ["The moments are spins alone, and a site's is that within a sphere whose radius is about 0.4 of its atom's shortest bond.", "A label such as F1 counts that element's sites, in the structure's order.", "The values with spin–orbit coupling rest on a further run, with no atom moved and the spins started along c. All the others leave it out.", "In our tests on five chlorides and bromides, the gap in r²SCAN with a U was up to 1.5 eV too narrow. We have tested no fluoride, whose gap may be several eV too narrow."], "caution": "Some of these results are doubtful; see the notes after them.", "structure": {"cell": {"a": 7.13, "c": 20.276}, "sites": [["Cs", "6c", 0, 0, 0.394], ["Cu", "9d", 0.5, 0, 0.5], ["Sn", "3a", 0, 0, 0], ["F", "18h", 0.1301, 0.8699, 0.1828], ["F", "18h", 0.133, 0.867, 0.9459]], "relaxed_in": "r²SCAN+U (U = 3 eV on Cu)", "starting_structure": "a calculated one from the Materials Project"}, "values": {"magnetic_order": "antiferromagnetic", "kind_of_order_is_decided_in_this_method": true, "net_moment_μB_per_formula_unit": 0.0, "site_moments_μB": {"Cu": [0.8, -0.8], "F1": [0.08, -0.08, 0.0]}, "with_spin_orbit": {"sizes_of_spin_moments_μB": {"Cu": 0.8}}, "without_it_on_the_same_k_points": {"sizes_of_spin_moments_μB": {"Cu": 0.8}}, "list_of_orders": [{"order": "spins opposed in 2/3 of the Cu–Cu pairs at 3.56 Å, 2/3 at 6.17 Å and 1/3 at 7.06 Å", "energy_meV_per_magnetic_atom": -21}, {"order": "spins opposed in 2/3 of the Cu–Cu pairs at 3.56 Å, 2/3 at 6.17 Å and 2/3 at 7.06 Å", "energy_meV_per_magnetic_atom": -21}, {"order": "the ground state's order (spins opposed in 2/3 of the Cu–Cu pairs at 3.56 Å, 1/3 at 6.17 Å and 1/3 at 7.06 Å)", "energy_meV_per_magnetic_atom": -21}, {"order": "spins opposed in 1/3 of the Cu–Cu pairs at 3.56 Å, 2/3 at 6.17 Å and 2/3 at 7.06 Å", "energy_meV_per_magnetic_atom": -11.0}, {"order": "parallel spins", "energy_meV_per_magnetic_atom": 0}]}, "ground_state": {"method": "r²SCAN+U", "program": "dft", "energy_above_hull_meV_per_atom": 0}, "notes_on_the_results": {"notes": ["By their coarse meshes of k-points, the list's energies can be several meV off.", "Spins are opposed in 2/3 of the Cu–Cu pairs at 3.56 Å. The spins form (110) layers 1.8 Å apart, two up and two down.", "This is the lowest state found from seven collinear starts. The list's distances and energies, per Cu, are from rougher runs with fewer k-points, on the structure relaxed from parallel spins. With the two compared states relaxed and with the full k-points, this state lies 22 meV per Cu below parallel spins. The order that is lowest in the list has no final run to set against this one, so the pattern of the opposed spins is in doubt. The list leaves out further states, from 0.0 up.", "By our own fit to the orders' energies, the Cu–Cu pairs at 3.56 Å favour opposed spins, yet this order has 1/3 of them parallel. So a non-collinear order, which this search leaves out, may be lower.", "In its magnetic order, a distortion shifts atoms by up to 0.02 Å, which is averaged out in the structure that is given.", "The electrons with a U may settle in several states, and this is the lowest that a search found in this cell."]}}